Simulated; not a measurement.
{"material": "amorphous SiO₂/largely crystalline HfO₂ with an oxide layer of 50% Ga and 50% Zr", "family": "dipole layers between amorphous silica and largely crystalline hafnia", "design": {"dopant": "Zr", "codopant": "Ga", "share": 50}, "added_cations_1e14_per_cm2": {"Ga": 3.63, "Zr": 3.63}, "method": "Learned potentials made this structure. NEP89 quenched the two films, and PET-MAD relaxed them, and then, with every mass set to 25 u, melted the middle of the stack at 5000 K, held it at 3200 K for 4.5 ps, cooled it to 1400 K in 9 ps and then to 100 K, and relaxed it. r²SCAN at 500 eV (PAW, Γ point, dipole correction) then relaxed it for up to 12 steps, towards 0.12 eV/Å. Atoms tagged 0 stayed where the potentials put them, and those tagged 2 moved as one body. The undoped stacks' and crystalline oxides' values were calculated beforehand in the DFT code, with the same PAW files. A threshold shift is the vacuum step of a blank, which is the same stack with a layer of HfO₂, less this stack's.", "check_against_measurements": "This method missed its check: for six elements, differences between mean shifts were 0.32 V off, where 0.25 was allowed and predicting no change gives 0.44. That supports a large change's direction, and not its size. The other quantities are unchecked. No measured shift was compared for Ga. No measured shift was compared for Zr.", "limits": "There is no silicon channel, gate metal or fixed charge, and the layer was put at the interface by hand. The potentials have no explicit long-range electrostatics. PET-MAD's energies favour large dipoles more than r²SCAN's do, so it probably exaggerates differences between layers. The slab's free faces can set its gap. The melt's height is fixed by an assumed volume for each oxide, which the added thickness mostly repeats.", "note": "This is one small glass. Its step scatters from glass to glass by 0.6 to 1.2 V, depending on the layer, so only the mean of many is a prediction. A state's shares are as the DFT code divides it among the atoms, and another division would give other shares.", "zero_of_the_shifts": "The blank only adds HfO₂ to HfO₂, which should shift nothing, yet its vacuum step lies 0.26 ± 0.05 V from that of the stack with no layer, for an unknown cause. So the zero of these shifts is unsure by about that much, and those from the blank were mostly more negative than the measured ones.", "threshold_shift_of_all_cells_V": {"mean": 0.006, "standard_error": 0.062, "cells": 125, "mean_from_the_stack_with_no_layer": 0.278}, "r2SCAN": {"vacuum_step_hafnia_less_silica_eV": -1.71, "slab_gap_eV": 4.454, "highest_filled_state_shares": {"Si": 0.01, "O": 0.95, "Hf": 0.03, "Zr": 0.01, "Ga": 0.0}, "lowest_empty_state_shares": {"Si": 0.01, "O": 0.39, "Hf": 0.37, "Zr": 0.21, "Ga": 0.03}, "threshold_shift_V": -0.373, "largest_force_left_eV_per_angstrom": 0.106, "dopants": {"Ga": {"effective_coordination_number": 4.12, "oxygen_bond_angstrom": 1.87, "share_of_its_oxygens_on_Si": 0.38, "share_of_its_oxygens_on_Hf": 0.44}, "Zr": {"effective_coordination_number": 4.75, "oxygen_bond_angstrom": 2.04, "share_of_its_oxygens_on_Si": 0.33, "share_of_its_oxygens_on_Hf": 0.56}}, "Si_O_Si_bridges": 41, "oxygens_on_one_Si": 14, "O_O_bonds": 0}, "structure_from_the_learned_potentials": {"cell_angstrom": [10.5, 10.5, 29.0], "elements": "Si Si Si O O Si O Si O O O O O Si O Si O Si O O O Si O O Si O O O O O Si Si Si O Si Si O Si O O O O Si O Si O O O O O Si Si O O O Si Si O O O Si O O Si O O O O O O O O Hf O O O Hf O O O O O O O O O O O Hf Hf O O O O Hf O Hf Hf Hf Hf Hf O O O O Hf O Hf O Hf Hf O O O O Hf O O Hf O Hf Hf Hf O O Hf Hf O Hf Hf O O O O Hf O O O O O O O O O Zr O O O O Zr O O O O O O O Ga Zr O Ga Zr Ga O O Ga", "tags": "1000001001111010101000100000111111001100000110100011111111101111011010001222122122122221111112211121212112121222112111222112211122122121112212211111111111111111111111", "positions_angstrom": [[4.536, 6.274, 12.027], [4.351, 6.326, 8.869], [2.448, 8.462, 8.021], [2.838, 4.144, 6.18], [7.627, 9.33, 5.323], [5.653, 1.527, 7.77], [5.079, 0.804, 9.121], [7.677, 0.293, 6.017], [6.146, 0.677, 6.45], [4.541, 3.678, 15.206], [8.639, 5.556, 12.208], [4.054, 6.296, 10.49], [3.885, 7.681, 12.728], [7.079, 5.138, 6.123], [9.81, 8.722, 13.024], [1.261, 4.443, 6.43], [9.387, 4.235, 9.839], [0.442, 7.311, 6.371], [4.151, 9.816, 11.157], [1.574, 8.473, 6.637], [0.241, 3.421, 5.629], [9.214, 2.897, 5.945], [6.855, 1.28, 14.253], [8.537, 1.519, 5.286], [8.112, 7.9, 5.953], [5.745, 7.101, 8.711], [7.882, 7.853, 7.574], [10.353, 6.924, 7.822], [6.933, 4.218, 10.82], [5.648, 2.2, 11.988], [0.241, 7.335, 9.392], [0.063, 9.143, 11.677], [8.319, 5.072, 10.679], [1.175, 3.351, 10.628], [7.291, 6.694, 8.563], [4.309, 4.074, 6.859], [5.789, 9.462, 14.13], [10.095, 9.068, 14.598], [3.362, 9.729, 8.368], [4.557, 2.524, 7.171], [8.149, 4.062, 5.561], [8.451, 0.153, 7.435], [8.473, 1.536, 8.303], [9.91, 8.287, 10.459], [3.725, 0.136, 9.668], [7.405, 5.312, 7.715], [1.48, 8.36, 9.267], [3.285, 7.091, 7.935], [7.002, 2.208, 8.373], [9.685, 7.836, 5.518], [3.145, 9.072, 12.239], [7.333, 5.728, 13.163], [8.062, 6.492, 9.93], [6.118, 6.459, 12.31], [4.62, 9.917, 18.24], [6.905, 3.19, 12.104], [2.074, 0.553, 14.357], [9.209, 1.247, 9.649], [2.033, 1.601, 13.133], [4.376, 4.826, 8.293], [3.859, 4.979, 14.556], [4.866, 6.25, 15.026], [0.716, 5.962, 10.107], [0.501, 4.394, 9.622], [0.984, 4.418, 8.05], [2.516, 1.018, 10.127], [3.156, 9.819, 13.716], [9.368, 2.627, 7.543], [1.662, 8.809, 11.794], [7.318, 6.586, 5.388], [1.026, 5.926, 5.792], [5.529, 4.662, 5.933], [1.086, 9.846, 19.614], [3.817, 6.398, 21.891], [6.305, 1.151, 23.65], [3.818, 9.897, 21.893], [1.002, 3.006, 19.499], [6.347, 6.398, 21.694], [1.1, 6.394, 21.714], [2.474, 4.638, 19.967], [6.304, 4.649, 23.648], [3.505, 1.144, 23.711], [2.511, 3.04, 18.007], [8.744, 8.145, 23.714], [1.059, 4.644, 23.671], [6.304, 8.154, 23.643], [9.074, 2.891, 21.899], [10.08, 4.915, 16.441], [6.942, 10.216, 15.849], [3.953, 8.018, 18.148], [5.217, 8.038, 19.939], [7.709, 8.19, 19.807], [10.482, 4.707, 19.996], [6.346, 9.904, 21.689], [2.356, 6.395, 23.294], [5.344, 1.011, 16.281], [1.266, 6.39, 19.607], [3.792, 4.564, 18.506], [10.192, 1.142, 22.194], [6.27, 9.924, 19.512], [7.597, 9.896, 23.278], [10.447, 8.063, 20.17], [1.101, 9.896, 21.713], [7.641, 6.528, 14.501], [5.119, 2.958, 17.976], [2.356, 2.893, 23.294], [7.431, 9.93, 17.842], [10.189, 4.642, 22.196], [5.253, 6.236, 17.993], [7.597, 6.395, 23.281], [2.356, 9.895, 23.294], [9.074, 9.893, 21.897], [5.87, 8.314, 16.325], [2.424, 8.228, 19.433], [6.349, 2.894, 21.691], [3.675, 1.294, 17.49], [7.898, 1.634, 16.618], [0.01, 1.161, 20.045], [7.597, 2.892, 23.28], [3.504, 8.145, 23.71], [4.936, 4.647, 22.175], [6.379, 2.862, 19.615], [6.682, 6.416, 19.555], [1.101, 2.889, 21.712], [3.82, 2.896, 21.895], [8.97, 0.961, 18.182], [4.4, 8.238, 14.902], [7.255, 4.365, 16.461], [4.934, 8.149, 22.172], [4.937, 1.147, 22.174], [0.666, 10.31, 14.616], [1.06, 8.146, 23.671], [8.743, 4.642, 23.712], [0.129, 6.941, 18.033], [10.19, 8.145, 22.196], [2.581, 6.12, 17.869], [10.074, 9.726, 18.216], [5.182, 1.181, 20.077], [1.061, 1.146, 23.671], [8.747, 1.141, 23.713], [7.66, 4.477, 19.147], [9.074, 6.394, 21.902], [3.503, 4.646, 23.709], [5.214, 4.643, 20.062], [6.026, 0.338, 12.653], [2.401, 5.366, 15.074], [2.703, 1.018, 15.755], [3.118, 8.362, 16.346], [7.95, 6.757, 17.801], [6.744, 6.371, 16.265], [7.666, 1.271, 19.616], [7.529, 10.248, 11.688], [8.72, 9.511, 15.303], [0.042, 0.304, 11.619], [9.895, 2.81, 18.172], [8.354, 2.498, 12.198], [2.3, 0.614, 18.794], [9.192, 8.059, 18.631], [0.964, 6.234, 16.263], [0.263, 7.761, 15.252], [8.806, 0.99, 11.335], [6.307, 2.711, 15.624], [8.841, 4.313, 17.627], [6.8, 4.165, 13.475], [3.932, 5.066, 12.904], [1.454, 1.738, 11.395]]}, "structure_after_r2SCAN": {"cell_angstrom": [10.5, 10.5, 29.0], "elements": "Si Si Si O O Si O Si O O O O O Si O Si O Si O O O Si O O Si O O O O O Si Si Si O Si Si O Si O O O O Si O Si O O O O O Si Si O O O Si Si O O O Si O O Si O O O O O O O O Hf O O O Hf O O O O O O O O O O O Hf Hf O O O O Hf O Hf Hf Hf Hf Hf O O O O Hf O Hf O Hf Hf O O O O Hf O O Hf O Hf Hf Hf O O Hf Hf O Hf Hf O O O O Hf O O O O O O O O O Zr O O O O Zr O O O O O O O Ga Zr O Ga Zr Ga O O Ga", "tags": "1000001001111010101000100000111111001100000110100011111111101111011010001222122122122221111112211121212112121222112111222112211122122121112212211111111111111111111111", "positions_angstrom": [[4.432, 6.248, 12.003], [4.351, 6.326, 8.869], [2.448, 8.462, 8.021], [2.838, 4.144, 6.18], [7.627, 9.33, 5.323], [5.653, 1.527, 7.77], [5.056, 0.816, 9.125], [7.677, 0.293, 6.017], [6.146, 0.677, 6.45], [4.396, 3.634, 15.13], [8.555, 5.506, 12.206], [3.992, 6.295, 10.462], [3.778, 7.653, 12.691], [7.079, 5.138, 6.123], [9.669, 8.691, 12.945], [1.261, 4.443, 6.43], [9.359, 4.22, 9.83], [0.442, 7.311, 6.371], [4.072, 9.804, 11.147], [1.574, 8.473, 6.637], [0.241, 3.421, 5.629], [9.214, 2.897, 5.945], [6.723, 1.223, 14.183], [8.537, 1.519, 5.286], [8.112, 7.9, 5.953], [5.745, 7.101, 8.711], [7.882, 7.853, 7.574], [10.353, 6.924, 7.822], [6.882, 4.185, 10.771], [5.552, 2.158, 11.918], [0.238, 7.331, 9.38], [-0.024, 9.128, 11.635], [8.274, 5.039, 10.663], [1.152, 3.351, 10.611], [7.291, 6.694, 8.563], [4.309, 4.074, 6.859], [5.655, 9.418, 14.038], [9.959, 9.029, 14.518], [3.362, 9.729, 8.368], [4.557, 2.524, 7.171], [8.149, 4.062, 5.561], [8.451, 0.153, 7.435], [8.473, 1.536, 8.303], [9.864, 8.308, 10.377], [3.692, 0.148, 9.656], [7.405, 5.312, 7.715], [1.5, 8.331, 9.278], [3.285, 7.091, 7.935], [7.002, 2.208, 8.373], [9.685, 7.836, 5.518], [3.046, 9.05, 12.209], [7.225, 5.674, 13.124], [8.041, 6.475, 9.937], [6.014, 6.41, 12.278], [4.458, 9.836, 18.157], [6.809, 3.147, 12.042], [1.941, 0.514, 14.297], [9.203, 1.263, 9.654], [1.934, 1.568, 13.085], [4.376, 4.826, 8.293], [3.701, 4.933, 14.49], [4.689, 6.213, 14.965], [0.674, 5.959, 10.114], [0.472, 4.396, 9.612], [0.984, 4.418, 8.05], [2.464, 1.007, 10.102], [3.036, 9.789, 13.686], [9.368, 2.627, 7.543], [1.564, 8.767, 11.786], [7.318, 6.586, 5.388], [1.026, 5.926, 5.792], [5.529, 4.662, 5.933], [0.889, 9.778, 19.522], [3.615, 6.34, 21.803], [6.102, 1.093, 23.562], [3.615, 9.839, 21.804], [0.796, 2.964, 19.423], [6.145, 6.34, 21.605], [0.898, 6.336, 21.626], [2.265, 4.59, 19.88], [6.102, 4.591, 23.559], [3.303, 1.086, 23.622], [2.332, 2.932, 17.988], [8.542, 8.088, 23.625], [0.857, 4.586, 23.582], [6.102, 8.096, 23.555], [8.872, 2.833, 21.81], [9.898, 4.872, 16.373], [6.794, 10.154, 15.756], [3.745, 7.946, 18.086], [5.02, 7.969, 19.856], [7.507, 8.136, 19.723], [10.266, 4.659, 19.906], [6.144, 9.847, 21.601], [2.154, 6.337, 23.205], [5.191, 0.941, 16.204], [1.057, 6.337, 19.516], [3.587, 4.494, 18.423], [9.99, 1.084, 22.105], [6.087, 9.863, 19.419], [7.395, 9.838, 23.19], [10.234, 7.997, 20.082], [0.899, 9.838, 21.624], [7.503, 6.47, 14.472], [4.939, 2.905, 17.882], [2.154, 2.835, 23.205], [7.262, 9.874, 17.764], [9.987, 4.584, 22.108], [5.054, 6.174, 17.914], [7.395, 6.337, 23.192], [2.154, 9.837, 23.206], [8.871, 9.836, 21.808], [5.731, 8.26, 16.238], [2.226, 8.149, 19.375], [6.147, 2.836, 21.602], [3.527, 1.214, 17.422], [7.732, 1.584, 16.542], [-0.167, 1.106, 19.948], [7.395, 2.834, 23.191], [3.302, 8.087, 23.622], [4.733, 4.589, 22.086], [6.176, 2.805, 19.528], [6.478, 6.359, 19.479], [0.899, 2.831, 21.623], [3.618, 2.838, 21.806], [8.788, 0.911, 18.106], [4.253, 8.213, 14.848], [7.076, 4.305, 16.389], [4.732, 8.091, 22.084], [4.734, 1.089, 22.085], [0.536, 10.262, 14.534], [0.858, 8.088, 23.582], [8.541, 4.584, 23.623], [-0.05, 6.907, 17.938], [9.988, 8.087, 22.107], [2.385, 6.053, 17.786], [9.874, 9.667, 18.131], [4.97, 1.13, 19.975], [0.858, 1.089, 23.582], [8.544, 1.084, 23.624], [7.454, 4.415, 19.066], [8.872, 6.336, 21.813], [3.301, 4.588, 23.62], [5.003, 4.577, 19.975], [5.927, 0.282, 12.558], [2.232, 5.28, 15.005], [2.54, 0.981, 15.702], [2.956, 8.306, 16.277], [7.764, 6.678, 17.739], [6.557, 6.304, 16.197], [7.468, 1.223, 19.526], [7.451, 10.212, 11.616], [8.59, 9.48, 15.231], [-0.025, 0.28, 11.602], [9.701, 2.767, 18.093], [8.251, 2.452, 12.175], [2.122, 0.454, 18.646], [8.99, 8.006, 18.535], [0.792, 6.175, 16.169], [0.116, 7.712, 15.155], [8.735, 0.956, 11.316], [6.153, 2.645, 15.545], [8.648, 4.264, 17.546], [6.68, 4.115, 13.416], [3.794, 5.033, 12.843], [1.374, 1.724, 11.348]]}, "run_times": ["melt and quench of 2 cells with the learned potential PET-MAD, 64 runs (166 atoms): 2,154 to 4,766 s each on 4 vCPUs (AMD EPYC, Intel Xeon).", "r²SCAN relaxation, 128 runs (166 atoms): 99 to 749 s each on 16 vCPUs (AMD EPYC, Intel Xeon).", "HSE06 single point, 4 runs (166 atoms): 464 to 892 s each on 16 vCPUs (AMD EPYC, Intel Xeon)."]}